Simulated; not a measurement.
{"formula": "Sr2Cu3Ga5", "space_group": "Ibam", "property": "Bader charges", "method": {"name": "r²SCAN, with Bader's analysis of the density", "program": "our DFT code", "known_error": "In our tests on over 100 crystals, our DFT code's and VASP's mean charges of an element differed by 0.01 e in the median, and by about 0.3 e at most, in perchlorates, where our DFT code's match a calculation with all the electrons."}, "notes": ["Sites are numbered by element in the order of the structure's list, and are given only where an element's atoms differ by 0.05 e or more.", "A Bader charge is not an oxidation state: in a salt it's usually smaller, and in an alloy it also counts how the atoms share the space.", "Our own script averages the atoms' charges, and gives any maximum of the density on a bond between two like atoms of a non-metal or metalloid to those atoms.", "Electrons between the atoms, as in an electride, count as an atom's unless the density has a maximum there."], "values": {"mean_charges_e": {"Sr": 1.36, "Cu": -0.49, "Ga": -0.25}, "charges_of_unlike_sites_e": {"Cu1": -0.33, "Cu2": -0.58, "Ga1": -0.09, "Ga2": -0.21, "Ga3": -0.36}, "mean_basin_volumes_Å3": {"Sr": 18.4, "Cu": 18.1, "Ga": 20.0}}, "structure": {"cell": {"a": 10.485, "b": 12.061, "c": 6.042}, "sites": [["Sr", "8j", 0.2491, 0.3721, 0], ["Cu", "4a", 0, 0, 0.25], ["Cu", "8j", 0.1256, 0.624, 0], ["Ga", "4b", 0.5, 0, 0.25], ["Ga", "8g", 0, 0.2512, 0.25], ["Ga", "8j", 0.134, 0.1171, 0]], "relaxed_in": "r²SCAN", "starting_structure": "a calculated one from the Alexandria database"}, "ground_state": {"method": "r²SCAN", "program": "our DFT code", "energy_above_hull_meV_per_atom": 37, "magnetic_order": "none"}, "run_times": {"this_property": ["Our DFT code, r²SCAN single point with Bader charges (20 atoms, 256 k-points): 29 s on 16 vCPUs (AMD EPYC)."]}}